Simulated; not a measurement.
{"formula": "AgIn4SbSe8", "space_group": "R3m", "property": "lattice thermal conductivity", "of": {"temperature_K": 300}, "method": {"name": "the phonons' Boltzmann equation with three-phonon, four-phonon and isotope scattering but none by electrons, and wave-like tunnelling between branches, on forces from r²SCAN+rVV10", "program": "The DFT code, phono3py 4.13 and FourPhonon 1.3, with our own scripts for the force constants", "known_error": "In our test of r²SCAN near 300 K on 7 crystals with such strongly damped phonons, it was typically a factor of 1.4 from the measured value, and mostly too low. None of those was a metal or a magnet, or held hydrogen."}, "notes": ["The crystal is taken as perfectly ordered, and any mixing of its elements on one kind of site, as in a solid solution, would usually lower the conductivity, and greatly if their masses differ widely.", "The conductivity is a mean over directions, for the perfect lattice as it is at 0 K, whether or not that survives to this temperature.", "The force constants were fitted to the forces in 100 randomly displaced supercells, without the long-range forces of Born charges, which need a gap.", "The strongest bonds set the cubic forces' share, which says little of a loosely held atom.", "The carriers' medians are weighted by the heat that each mode carries, and that of the free path needn't be the product of the other two. These medians follow whichever modes still carry the heat, so more scattering can raise them.", "Branches are counted from the lowest at each wavevector.", "The phonons' mesh has 729 wavevectors, and a listed mode's share of the heat is that of all its equivalent wavevectors together. The modes nearest Γ also stand for the longer waves that the mesh misses, so their shares, and those of the lowest frequencies, depend on the mesh.", "Tunnelling between branches is in the conductivity, and is left out of the shares of the heat and of the medians.", "An element's sites are numbered in the order in which the structure lists them.", "The heat capacity and the diffusivity too are the vibrations' alone.", "The supercells' electrons are smeared by 0.2 eV, which weakens any anomaly that comes from the Fermi surface.", "Wavevectors q are in the reciprocal axes of the conventional cell.", "The values leave out spin–orbit coupling.", "The remaining notes are on the crystal's structure and ground state.", "r²SCAN+rVV10 puts Cu's and Ag's filled d levels too high, so such a compound's gap is typically 0.6 to 1.1 eV too narrow, and can close."], "caution": "Some of these results are doubtful; see the notes after them.", "values": {"conductivity_W_per_m_K": 1.1, "conductivity_by_axis_W_per_m_K": {"a": 1.1, "b": 1.1, "c": 1.1}, "isotopically_pure_conductivity_W_per_m_K": 1.1, "conductivity_in_100_nm_grains_W_per_m_K": 0.78, "frequency_below_which_heat_is_carried_in_100_nm_grains_cm-1": {"50%": 27, "90%": 91}, "percent_of_heat_by_the_lowest_three_branches_in_100_nm_grains": 61, "lattice_thermal_diffusivity_mm2_per_s": 0.72, "isochoric_heat_capacity_MJ_per_m3_K": 1.49, "heat_carriers": {"median_free_path_nm": 36, "median_speed_km_per_s": 1.8, "median_lifetime_ps": 20, "percent_of_heat_capacity_that_carries_half_the_heat": 0.32}, "frequency_below_which_heat_is_carried_cm-1": {"50%": 21, "90%": 80}, "percent_of_heat_by_frequency_cm-1": {"0 to 20": 36, "20 to 40": 41, "40 to 60": 8, "60 to 80": 6, "80 to 100": 4, "100 to 120": 2, "over 120": 3}, "percent_of_heat_by_branch": {"1": 21, "2": 30, "3": 22, "4": 1, "5": 1, "6": 8, "7 to 42": 17}, "modes_that_carry_the_most_heat": [{"branch": 3, "at": "q = (1/9, 0, 0)", "equivalent_wavevectors": 6, "frequency_cm-1": 20, "speed_km_per_s": 3.8, "lifetime_ps": 40, "percent_of_heat": 10.4}, {"branch": 2, "at": "q = (1/9, 0, 0)", "equivalent_wavevectors": 6, "frequency_cm-1": 9, "speed_km_per_s": 1.8, "lifetime_ps": 93, "percent_of_heat": 5.5}, {"branch": 1, "at": "q = (1/9, 0, 0)", "equivalent_wavevectors": 6, "frequency_cm-1": 7, "speed_km_per_s": 1.5, "lifetime_ps": 100, "percent_of_heat": 4.2}, {"branch": 3, "at": "q = (1/9, 0, 1/3)", "equivalent_wavevectors": 6, "frequency_cm-1": 29, "speed_km_per_s": 3.5, "lifetime_ps": 20, "percent_of_heat": 4.2}, {"branch": 3, "at": "q = (0, 0, 1/3)", "equivalent_wavevectors": 2, "frequency_cm-1": 21, "speed_km_per_s": 3.6, "lifetime_ps": 37, "percent_of_heat": 3.6}, {"branch": 2, "at": "q = (0, 1/9, 1/3)", "equivalent_wavevectors": 6, "frequency_cm-1": 14, "speed_km_per_s": 1.7, "lifetime_ps": 63, "percent_of_heat": 3.2}, {"branch": 2, "at": "q = (1/9, 0, 1/3)", "equivalent_wavevectors": 6, "frequency_cm-1": 14, "speed_km_per_s": 1.9, "lifetime_ps": 53, "percent_of_heat": 3.1}, {"branch": 1, "at": "q = (0, 1/9, 1/3)", "equivalent_wavevectors": 6, "frequency_cm-1": 13, "speed_km_per_s": 1.9, "lifetime_ps": 49, "percent_of_heat": 2.9}], "heat_capacity_weighted_anharmonic_linewidth_percent_of_frequency": 5.1, "cubic_forces_at_classical_thermal_displacements_percent_of_harmonic": 22, "four_phonon_percent_of_heat_carrying_phonons_scattering": 13, "tunnelling_percent_of_conductivity": 20}, "structure": {"cell": {"a": 8.111, "c": 19.74}, "sites": [["Ag", "3a", 0, 0, 0], ["In", "3a", 0, 0, 0.2484], ["In", "9b", 0.1738, 0.8262, 0.4584], ["Sb", "3a", 0, 0, 0.6333], ["Se", "3a", 0, 0, 0.3844], ["Se", "3a", 0, 0, 0.8687], ["Se", "9b", 0.1594, 0.8406, 0.7139], ["Se", "9b", 0.1739, 0.8261, 0.2025]], "relaxed_in": "r²SCAN+rVV10", "starting_structure": "a calculated one from the Alexandria database"}, "ground_state": {"method": "r²SCAN+rVV10", "program": "dft", "energy_above_hull_meV_per_atom": 25, "magnetic_order": "none"}, "notes_on_the_results": {"notes": ["In r²SCAN+rVV10 the crystal has no gap, or one of under 0.1 eV. Heat that electrons carry, which is most of a good metal's, is left out, and so is their scattering of phonons. In our test, InAs, InSb and black phosphorus, whose calculated gaps are under 0.1 eV, came within 13% of their measured conductivities. Cu, TiC and θ-TaN came within 15% of the lattice's part in published calculations that have that scattering, but W was 4 times as high. Al was about 2 to 3.5 times as high as published even without it. TiN, HfN, TaC and NbC, which were checked for their high values, were 4 to 9 times as high as published lattice parts.", "The conductivity would be 12% higher without four-phonon scattering, and unchanged in the relaxation-time approximation.", "Our own correction for the longest sound waves, which phono3py's mesh samples poorly, gives 14% of the conductivity.", "The grains' walls are taken to scatter every phonon. The conductivity in grains includes 0.21 W/(m K) of tunnelling, which was calculated again with the walls' scattering added to the modes' widths.", "Tunnelling isn't calculated again for the mean values without four-phonon scattering and with one isotope of each element, but is held at 0.22 W/(m K).", "By the fitted force constants, the lowest optical mode at Γ is 33 cm⁻¹, moving the atoms mostly perpendicular to c, with 65% of its kinetic energy on In (65% on In2) and 35% on Se (27% on Se3); and the lowest mode of the waves that double the cell, at q = (1/2, 0, 1/2), is 20 cm⁻¹, moving the atoms mostly along c, with 38% of its kinetic energy on Se (19% on Se3 and 10% on Se4), 33% on In (33% on In2), 18% on Ag and 11% on Sb. Under 40 cm⁻¹ the fit can be off by tens of cm⁻¹, and can hide a weak instability. A mode can be low because its atoms are heavy, so these shares needn't show which atom is held most loosely.", "At 300 K its phonons are strongly damped. Heat then also shifts their frequencies, which is left out, and can change the value by a third or more.", "A separate calculation of its harmonic spectrum, by frozen waves, found no imaginary mode at its own wavevectors."]}, "run_times": {"this_property": ["Drawing of randomly displaced supercells: 2 s on 4 vCPUs (AMD EPYC).", "r²SCAN+rVV10 single point, 104 runs: from 19 s (42 atoms, 18 k-points) to 2.8 min (70 atoms, 18 k-points) on 16 vCPUs, summing to 2.0 h.", "phono3py and FourPhonon, phonon Boltzmann transport with three-phonon scattering and randomly sampled four-phonon processes, after a fit of force constants to given forces (14 atoms, 729 three-phonon q-points): 4.8 min on 16 vCPUs (Intel Xeon).", "Together these used 33 vCPU-hours."]}}